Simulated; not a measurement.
{"formula": "AgZn3", "space_group": "Imm2", "property": "plasma frequency and Fermi velocity", "method": {"name": "r²SCAN", "program": "The DFT code and BoltzTraP2 26.3.1", "known_error": "In our tests on 28 metals, its plasma frequencies missed the measured ones by 13% in the median and were mostly too high, most of all in the magnets Fe and FeSn, at 1.7 and 2.6 times the measured."}, "notes": ["BoltzTraP2 interpolated the bands from 1513 irreducible k-points. The sums over the Fermi surface are at 300 K, without spin–orbit coupling. The plasma frequency is Drude's, unscreened. All electrons are taken to have one mean free path λ, which isn't calculated. Correlations that make electrons heavier are left out."], "values": {"plasma_frequency_eV": 8.85, "rms_fermi_velocity_1e5_m_per_s": 14.6, "resistivity_times_mean_free_path_1e-16_ohm_m2": 9.42, "lowest_plasma_frequency_eV": 8.67, "highest_plasma_frequency_eV": 9.06, "resistivity_times_mean_free_path_along_best_axis_1e-16_ohm_m2": 9.1, "resistivity_times_mean_free_path_along_worst_axis_1e-16_ohm_m2": 9.91}, "structure": {"cell": {"a": 2.82, "b": 8.741, "c": 4.822}, "sites": [["Ag", "2a", 0, 0, 0], ["Zn", "2b", 0, 0.5, 0.0015], ["Zn", "4d", 0, 0.2475, 0.3356]], "relaxed_in": "r²SCAN", "starting_structure": "a calculated one from the Alexandria database"}, "ground_state": {"method": "r²SCAN", "program": "dft", "energy_above_hull_meV_per_atom": 7, "magnetic_order": "none"}, "notes_on_the_results": {"notes": ["The plasma frequency is 9.06 eV along c, 8.82 along a and 8.67 along b, with a root mean square of 8.85. On their own k-mesh, these sums have 0.21 states per eV and atom at the Fermi level.", "The resistivity times λ is 9.10 × 10⁻¹⁶ Ω m² along c, 9.27 along a and 9.91 along b, with a harmonic mean of 9.42."]}, "run_times": {"this_property": ["r²SCAN single point with band energies, 4 runs (4 atoms, 768 k-points): from 20 s (bands at 221 k-points) to 26 s (bands at 560 k-points) on 4 vCPUs (Intel Xeon), summing to 93 s.", "r²SCAN single point with band energies (4 atoms, 768 k-points, bands at 1,513 k-points): 11 s on 16 vCPUs (Intel Xeon).", "BoltzTraP2, band interpolation and Boltzmann transport, 3 runs (4 atoms, 4 bands): from 5 s (221 irreducible k-points) to 12 s (1,513 irreducible k-points) on 4 vCPUs (AMD EPYC), summing to 24 s.", "Together these used 11 vCPU-minutes."]}}